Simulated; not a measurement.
{"material": "amorphous Sc₀.₆Ti₀.₄O₁.₇ on 4H-SiC", "family": "amorphous insulators on GaN and silicon carbide", "design": {"channel": "4H-SiC", "host": "Sc", "guest": "Ti", "share": 0.4, "nitrogen": 0}, "what": "one periodic stack of amorphous Sc₀.₆Ti₀.₄O₁.₇ and 4H-SiC(0001), with two interfaces", "formula": "Sc22Ti15C120H24O75Si120", "method": "Quenched from the melt with the learned potential PET-MAD, and partly relaxed in r²SCAN with the channel's inner planes held. The barriers use this stack's line-up, HSE06 edges for the channel, and dielectric-dependent PBE0 edges for the vibrating glass. The channel is two mirrored halves, whose backs are capped with hydrogen and face each other across a gap.", "check_against_measurements": {"summary": "Barriers for holes were compared with 18 photoemission values from three groups, mostly of simple oxides on GaN. A change of insulator within one group's values was 0.63 eV off, against 1.03 eV for predicting no change, but among the metal oxides alone it was hardly better than predicting no change. Barriers for electrons failed the same check (1.6 eV off, no better than no change), and oxynitrides, the interface's own dipole and the other properties are unchecked.", "properties": {"barrier for holes": {"bar": "missed, with an error in a change of 0.63 eV, where 0.5 was allowed and predicting no change gives 1.03", "least_change_taken_as_resolved": "0.65 eV"}}, "failed": {"barrier for electrons": "an error in a change of 1.63 eV, against a bar of 0.50 and 1.60 for predicting no change"}}, "known_limit": "Against 12 measured cases on GaN and SiC, ten of this method's conduction edges were within about 0.8 eV, as often high as low. MgO's was about 3 eV too low, and that of an oxide of Al and Ti 1.5 eV too high. So a change in the barrier for electrons between insulators was no better than predicting none.", "caveats": ["By our own rule, a cell is partly crystallised if its cations' strongest Bragg peak is over half a perfect crystal's. Glassy ones have 0.15 to 0.4 of it, and some lie between.", "The hybrid's gaps of these glasses can miss those of real films by about 2 eV either way. Silica's is 9.9 eV against a measured 8.9 (Afanas'ev and Stesmans, 2000), and MgO's barriers on GaN are 2.3 eV for holes and 0.1 for electrons, against a measured 1.2 and 2.8 (Supardan and colleagues, 2019)."], "quench_ps": 14.1, "partly_crystallised": false, "strongest_bragg_peak_of_the_cations": 0.249, "barriers_ev": {"electrons": -0.208, "holes": 2.302}, "r2scan_gap_at_one_k_point_ev": 1.739, "largest_force_left_ev_angstrom": 0.125, "structure_from_learned_potential": {"lattice_angstrom": [[9.228, 5.328, 0.0], [-9.228, 5.328, 0.0], [0.0, 0.0, 43.334]], "sites_fractional": [["Si", 0.0026, 0.5056, 0.632], ["Si", 0.165, 0.8345, 0.6331], ["Si", 0.9969, 0.0042, 0.6322], ["Si", 0.171, 0.3369, 0.6337], ["Si", 0.3317, 0.6735, 0.6339], ["Si", 0.3351, 0.1707, 0.6325], ["Si", 0.5015, 0.5066, 0.6346], ["Si", 0.6684, 0.8407, 0.633], ["Si", 0.5018, 0.0067, 0.6315], ["Si", 0.6692, 0.3363, 0.6326], ["Si", 0.8328, 0.6712, 0.6339], ["Si", 0.8331, 0.1705, 0.6316], ["C", 0.1669, 0.6704, 0.6174], ["C", 0.3323, 0.0026, 0.6184], ["C", 0.1677, 0.1692, 0.6185], ["C", 0.3345, 0.5058, 0.6194], ["C", 0.5003, 0.8375, 0.6187], ["C", 0.5019, 0.3385, 0.6188], ["C", 0.6666, 0.6721, 0.6186], ["C", 0.8322, 0.0041, 0.6171], ["C", 0.6681, 0.171, 0.6169], ["C", 0.8345, 0.5039, 0.6186], ["C", 1.0, 0.8375, 0.6188], ["C", 0.003, 0.3371, 0.6188], ["Si", 0.1668, 0.6672, 0.5743], ["Si", 0.3328, 0.0003, 0.5745], ["Si", 0.167, 0.1671, 0.5746], ["Si", 0.3336, 0.5012, 0.5752], ["Si", 0.5, 0.8336, 0.5747], ["Si", 0.5004, 0.3345, 0.5748], ["Si", 0.6664, 0.6675, 0.575], ["Si", 0.8327, 0.0002, 0.5741], ["Si", 0.6669, 0.1673, 0.574], ["Si", 0.8333, 0.5007, 0.5747], ["Si", 0.9999, 0.8339, 0.5749], ["Si", 0.0009, 0.3341, 0.5747], ["C", 0.1667, 0.5, 0.5599], ["C", 0.3333, 0.8333, 0.5599], ["C", 0.1667, 1.0, 0.5599], ["C", 0.3333, 0.3333, 0.5599], ["C", 0.5, 0.6667, 0.5599], ["C", 0.5, 0.1667, 0.5599], ["C", 0.6667, 0.5, 0.5599], ["C", 0.8333, 0.8333, 0.5599], ["C", 0.6667, 1.0, 0.5599], ["C", 0.8333, 0.3333, 0.5599], ["C", 0.0, 0.6667, 0.5599], ["C", 0.0, 0.1667, 0.5599], ["Si", 0.1667, 0.5, 0.5162], ["Si", 0.3333, 0.8333, 0.5162], ["Si", 0.1667, 1.0, 0.5162], ["Si", 0.3333, 0.3333, 0.5162], ["Si", 0.5, 0.6667, 0.5162], ["Si", 0.5, 0.1667, 0.5162], ["Si", 0.6667, 0.5, 0.5162], ["Si", 0.8333, 0.8333, 0.5162], ["Si", 0.6667, 1.0, 0.5162], ["Si", 0.8333, 0.3333, 0.5162], ["Si", 0.0, 0.6667, 0.5162], ["Si", 0.0, 0.1667, 0.5162], ["C", 0.1667, 0.6667, 0.5016], ["C", 0.3333, 0.0, 0.5016], ["C", 0.1667, 0.1667, 0.5016], ["C", 0.3333, 0.5, 0.5016], ["C", 0.5, 0.8333, 0.5016], ["C", 0.5, 0.3333, 0.5016], ["C", 0.6667, 0.6667, 0.5016], ["C", 0.8333, 0.0, 0.5016], ["C", 0.6667, 0.1667, 0.5016], ["C", 0.8333, 0.5, 0.5016], ["C", 0.0, 0.8333, 0.5016], ["C", 0.0, 0.3333, 0.5016], ["Si", 0.1667, 0.6667, 0.4581], ["Si", 0.3333, 0.0, 0.4581], ["Si", 0.1667, 0.1667, 0.4581], ["Si", 0.3333, 0.5, 0.4581], ["Si", 0.5, 0.8333, 0.4581], ["Si", 0.5, 0.3333, 0.4581], ["Si", 0.6667, 0.6667, 0.4581], ["Si", 0.8333, 0.0, 0.4581], ["Si", 0.6667, 0.1667, 0.4581], ["Si", 0.8333, 0.5, 0.4581], ["Si", 0.0, 0.8333, 0.4581], ["Si", 0.0, 0.3333, 0.4581], ["C", 1.0, 0.5, 0.4437], ["C", 0.1667, 0.8333, 0.4437], ["C", 0.0, 0.0, 0.4437], ["C", 0.1667, 0.3333, 0.4437], ["C", 0.3333, 0.6667, 0.4437], ["C", 0.3333, 0.1667, 0.4437], ["C", 0.5, 0.5, 0.4437], ["C", 0.6667, 0.8333, 0.4437], ["C", 0.5, 1.0, 0.4437], ["C", 0.6667, 0.3333, 0.4437], ["C", 0.8333, 0.6667, 0.4437], ["C", 0.8333, 0.1667, 0.4437], ["Si", 1.0, 0.5, 0.4], ["Si", 0.1667, 0.8333, 0.4], ["Si", 0.0, 0.0, 0.4], ["Si", 0.1667, 0.3333, 0.4], ["Si", 0.3333, 0.6667, 0.4], ["Si", 0.3333, 0.1667, 0.4], ["Si", 0.5, 0.5, 0.4], ["Si", 0.6667, 0.8333, 0.4], ["Si", 0.5, 1.0, 0.4], ["Si", 0.6667, 0.3333, 0.4], ["Si", 0.8333, 0.6667, 0.4], ["Si", 0.8333, 0.1667, 0.4], ["C", 0.1667, 0.6667, 0.3854], ["C", 0.3333, 0.0, 0.3854], ["C", 0.1667, 0.1667, 0.3854], ["C", 0.3333, 0.5, 0.3854], ["C", 0.5, 0.8333, 0.3854], ["C", 0.5, 0.3333, 0.3854], ["C", 0.6667, 0.6667, 0.3854], ["C", 0.8333, 0.0, 0.3854], ["C", 0.6667, 0.1667, 0.3854], ["C", 0.8333, 0.5, 0.3854], ["C", 0.0, 0.8333, 0.3854], ["C", 0.0, 0.3333, 0.3854], ["H", 0.1667, 0.6667, 0.3607], ["H", 0.3333, 0.0, 0.3607], ["H", 0.1667, 0.1667, 0.3607], ["H", 0.3333, 0.5, 0.3607], ["H", 0.5, 0.8333, 0.3607], ["H", 0.5, 0.3333, 0.3607], ["H", 0.6667, 0.6667, 0.3607], ["H", 0.8333, 0.0, 0.3607], ["H", 0.6667, 0.1667, 0.3607], ["H", 0.8333, 0.5, 0.3607], ["H", 0.0, 0.8333, 0.3607], ["H", 0.0, 0.3333, 0.3607], ["Si", 0.9936, 0.498, 0.0003], ["Si", 0.1661, 0.8314, 0.9989], ["Si", 0.0008, 0.9981, 0.0], ["Si", 0.1644, 0.3314, 0.0005], ["Si", 0.3294, 0.6637, 0.0003], ["Si", 0.3321, 0.1642, 0.9984], ["Si", 0.4979, 0.4987, 0.9986], ["Si", 0.6664, 0.8319, 0.0009], ["Si", 0.4983, 0.9974, 0.9989], ["Si", 0.6662, 0.3292, 0.9991], ["Si", 0.8301, 0.6637, 0.9999], ["Si", 0.8323, 0.1625, 0.9988], ["C", 0.1634, 0.664, 0.0144], ["C", 0.3327, 0.9978, 0.0138], ["C", 0.1673, 0.1661, 0.0143], ["C", 0.3323, 0.4985, 0.0142], ["C", 0.4978, 0.8314, 0.0141], ["C", 0.4996, 0.3323, 0.0129], ["C", 0.6635, 0.6642, 0.0143], ["C", 0.8332, 0.9986, 0.0148], ["C", 0.6652, 0.1626, 0.0137], ["C", 0.8287, 0.4965, 0.0151], ["C", 0.9995, 0.8304, 0.014], ["C", 0.9966, 0.3312, 0.0139], ["Si", 0.1659, 0.6664, 0.0579], ["Si", 0.3333, 0.9996, 0.0576], ["Si", 0.167, 0.1665, 0.0578], ["Si", 0.3335, 0.4998, 0.0579], ["Si", 0.4996, 0.8334, 0.0579], ["Si", 0.5001, 0.3334, 0.0573], ["Si", 0.666, 0.6659, 0.0579], ["Si", 0.8334, 0.0, 0.058], ["Si", 0.6664, 0.1659, 0.0576], ["Si", 0.8324, 0.4993, 0.0581], ["Si", 0.0002, 0.8328, 0.0577], ["Si", 0.999, 0.3327, 0.0578], ["C", 0.1667, 0.5, 0.0725], ["C", 0.3333, 0.8333, 0.0725], ["C", 0.1667, 1.0, 0.0725], ["C", 0.3333, 0.3333, 0.0725], ["C", 0.5, 0.6667, 0.0725], ["C", 0.5, 0.1667, 0.0725], ["C", 0.6667, 0.5, 0.0725], ["C", 0.8333, 0.8333, 0.0725], ["C", 0.6667, 1.0, 0.0725], ["C", 0.8333, 0.3333, 0.0725], ["C", 0.0, 0.6667, 0.0725], ["C", 0.0, 0.1667, 0.0725], ["Si", 0.1667, 0.5, 0.1162], ["Si", 0.3333, 0.8333, 0.1162], ["Si", 0.1667, 1.0, 0.1162], ["Si", 0.3333, 0.3333, 0.1162], ["Si", 0.5, 0.6667, 0.1162], ["Si", 0.5, 0.1667, 0.1162], ["Si", 0.6667, 0.5, 0.1162], ["Si", 0.8333, 0.8333, 0.1162], ["Si", 0.6667, 1.0, 0.1162], ["Si", 0.8333, 0.3333, 0.1162], ["Si", 0.0, 0.6667, 0.1162], ["Si", 0.0, 0.1667, 0.1162], ["C", 0.1667, 0.6667, 0.1308], ["C", 0.3333, 0.0, 0.1308], ["C", 0.1667, 0.1667, 0.1308], ["C", 0.3333, 0.5, 0.1308], ["C", 0.5, 0.8333, 0.1308], ["C", 0.5, 0.3333, 0.1308], ["C", 0.6667, 0.6667, 0.1308], ["C", 0.8333, 0.0, 0.1308], ["C", 0.6667, 0.1667, 0.1308], ["C", 0.8333, 0.5, 0.1308], ["C", 0.0, 0.8333, 0.1308], ["C", 0.0, 0.3333, 0.1308], ["Si", 0.1667, 0.6667, 0.1743], ["Si", 0.3333, 0.0, 0.1743], ["Si", 0.1667, 0.1667, 0.1743], ["Si", 0.3333, 0.5, 0.1743], ["Si", 0.5, 0.8333, 0.1743], ["Si", 0.5, 0.3333, 0.1743], ["Si", 0.6667, 0.6667, 0.1743], ["Si", 0.8333, 0.0, 0.1743], ["Si", 0.6667, 0.1667, 0.1743], ["Si", 0.8333, 0.5, 0.1743], ["Si", 0.0, 0.8333, 0.1743], ["Si", 0.0, 0.3333, 0.1743], ["C", 1.0, 0.5, 0.1887], ["C", 0.1667, 0.8333, 0.1887], ["C", 0.0, 0.0, 0.1887], ["C", 0.1667, 0.3333, 0.1887], ["C", 0.3333, 0.6667, 0.1887], ["C", 0.3333, 0.1667, 0.1887], ["C", 0.5, 0.5, 0.1887], ["C", 0.6667, 0.8333, 0.1887], ["C", 0.5, 1.0, 0.1887], ["C", 0.6667, 0.3333, 0.1887], ["C", 0.8333, 0.6667, 0.1887], ["C", 0.8333, 0.1667, 0.1887], ["Si", 1.0, 0.5, 0.2324], ["Si", 0.1667, 0.8333, 0.2324], ["Si", 0.0, 0.0, 0.2324], ["Si", 0.1667, 0.3333, 0.2324], ["Si", 0.3333, 0.6667, 0.2324], ["Si", 0.3333, 0.1667, 0.2324], ["Si", 0.5, 0.5, 0.2324], ["Si", 0.6667, 0.8333, 0.2324], ["Si", 0.5, 1.0, 0.2324], ["Si", 0.6667, 0.3333, 0.2324], ["Si", 0.8333, 0.6667, 0.2324], ["Si", 0.8333, 0.1667, 0.2324], ["C", 0.1667, 0.6667, 0.247], ["C", 0.3333, 0.0, 0.247], ["C", 0.1667, 0.1667, 0.247], ["C", 0.3333, 0.5, 0.247], ["C", 0.5, 0.8333, 0.247], ["C", 0.5, 0.3333, 0.247], ["C", 0.6667, 0.6667, 0.247], ["C", 0.8333, 0.0, 0.247], ["C", 0.6667, 0.1667, 0.247], ["C", 0.8333, 0.5, 0.247], ["C", 0.0, 0.8333, 0.247], ["C", 0.0, 0.3333, 0.247], ["H", 0.1667, 0.6667, 0.2717], ["H", 0.3333, 0.0, 0.2717], ["H", 0.1667, 0.1667, 0.2717], ["H", 0.3333, 0.5, 0.2717], ["H", 0.5, 0.8333, 0.2717], ["H", 0.5, 0.3333, 0.2717], ["H", 0.6667, 0.6667, 0.2717], ["H", 0.8333, 0.0, 0.2717], ["H", 0.6667, 0.1667, 0.2717], ["H", 0.8333, 0.5, 0.2717], ["H", 0.0, 0.8333, 0.2717], ["H", 0.0, 0.3333, 0.2717], ["O", 0.1613, 0.3364, 0.9629], ["O", 0.1705, 0.9844, 0.8999], ["Ti", 0.6351, 0.316, 0.8154], ["Sc", 0.8759, 0.346, 0.7015], ["O", 0.986, 0.3681, 0.8373], ["O", 0.5753, 0.9555, 0.7844], ["Ti", 0.1006, 0.6452, 0.7635], ["Ti", 0.172, 0.4419, 0.8189], ["Sc", 0.5691, 0.9656, 0.8288], ["Sc", 0.0483, 0.9159, 0.7491], ["Sc", 0.1456, 0.1313, 0.874], ["O", 0.6464, 0.4988, 0.7953], ["Ti", 0.6086, 0.3955, 0.7495], ["O", 0.5419, 0.7251, 0.7259], ["O", 0.9418, 0.5643, 0.7847], ["O", 0.6653, 0.8351, 0.963], ["O", 0.6775, 0.3204, 0.9611], ["O", 0.7193, 0.6915, 0.841], ["O", 0.1784, 0.8307, 0.9607], ["O", 0.8177, 0.6507, 0.9628], ["O", 0.7347, 0.2682, 0.7865], ["Sc", 0.6795, 0.1572, 0.9304], ["O", 0.139, 0.2343, 0.8342], ["O", 0.3585, 0.8688, 0.8454], ["Sc", 0.673, 0.6704, 0.6976], ["Sc", 0.4827, 0.8577, 0.7017], ["Sc", 0.3675, 0.604, 0.7528], ["O", 0.8862, 0.0736, 0.7761], ["O", 0.5569, 0.697, 0.7838], ["O", 0.1455, 0.1165, 0.7783], ["O", 0.1434, 0.1235, 0.7212], ["O", 0.3481, 0.1789, 0.6712], ["O", 0.3321, 0.1538, 0.9612], ["Sc", 0.7024, 0.881, 0.7584], ["Ti", 0.1206, 0.3193, 0.9225], ["Sc", 0.3165, 0.2344, 0.8101], ["O", 0.6842, 0.2926, 0.7276], ["O", 0.325, 0.693, 0.6715], ["O", 0.2933, 0.7206, 0.7289], ["Ti", 0.5048, 0.1809, 0.6954], ["O", 0.6926, 0.5676, 0.735], ["Sc", 0.5014, 0.8125, 0.9352], ["O", 0.8282, 0.1522, 0.9605], ["O", 0.6732, 0.8564, 0.6719], ["O", 0.9642, 0.9489, 0.8576], ["O", 0.6112, 0.454, 0.9041], ["O", 0.5046, 0.0216, 0.6692], ["O", 0.8239, 0.6718, 0.6708], ["Ti", 0.3659, 0.7217, 0.8716], ["O", 0.0759, 0.7642, 0.7295], ["O", 0.5314, 0.7706, 0.8485], ["O", 0.0969, 0.4627, 0.9079], ["Sc", 0.8018, 0.5031, 0.9347], ["O", 0.0285, 0.5109, 0.7277], ["O", 0.2292, 0.5994, 0.7881], ["O", 0.4641, 0.6444, 0.9038], ["O", 0.5052, 0.5136, 0.6722], ["O", 0.7815, 0.3342, 0.8997], ["Ti", 0.2773, 0.2863, 0.7029], ["O", 0.502, 0.1469, 0.9042], ["Sc", 0.9812, 0.0157, 0.8127], ["O", 0.8531, 0.8924, 0.7253], ["O", 0.9831, 0.5062, 0.9626], ["O", 0.1865, 0.3288, 0.6713], ["Ti", 0.1407, 0.6762, 0.6991], ["Ti", 0.5583, 0.5979, 0.8158], ["Sc", 0.7441, 0.8664, 0.8682], ["O", 0.6762, 0.0077, 0.7253], ["O", 0.785, 0.0228, 0.8334], ["O", 0.4844, 0.3051, 0.8453], ["Ti", 0.6021, 0.2953, 0.8781], ["Ti", 0.4659, 0.4826, 0.9185], ["O", 0.8309, 0.1719, 0.6697], ["O", 0.5005, 0.9951, 0.9596], ["O", 0.8194, 0.8152, 0.9059], ["O", 0.9158, 0.833, 0.7881], ["Sc", 0.864, 0.2128, 0.8074], ["O", 0.6266, 0.1721, 0.8428], ["O", 0.1832, 0.8396, 0.785], ["O", 0.3616, 0.4546, 0.814], ["O", 0.288, 0.3337, 0.9037], ["O", 0.9497, 0.2096, 0.7208], ["O", 0.9791, 0.6302, 0.9064], ["O", 0.438, 0.033, 0.7228], ["O", 0.0354, 0.7242, 0.846], ["Sc", 0.8588, 0.6467, 0.8144], ["O", 0.6688, 0.9732, 0.9088], ["O", 0.0632, 0.3347, 0.7839], ["O", 0.0087, 0.5104, 0.6704], ["O", 0.9989, 0.9977, 0.9631], ["Sc", 0.9622, 0.4832, 0.871], ["O", 0.2169, 0.5744, 0.854], ["Ti", 0.855, 0.0312, 0.6974], ["Sc", 0.1481, 0.6468, 0.9353], ["Sc", 0.9881, 0.8101, 0.8878], ["O", 0.975, 0.0147, 0.6694], ["O", 0.3266, 0.7974, 0.9078], ["Sc", 0.3171, 0.0089, 0.9318], ["O", 0.6726, 0.3194, 0.6705], ["O", 0.4553, 0.3067, 0.7215], ["O", 0.26, 0.3922, 0.737], ["O", 0.4889, 0.4979, 0.9601], ["O", 0.4823, 0.2334, 0.7829], ["O", 0.2188, 0.0394, 0.833], ["O", 0.7767, 0.4534, 0.8445], ["Sc", 0.8468, 0.9743, 0.9352], ["Sc", 0.5899, 0.1031, 0.7556], ["O", 0.0007, 0.1472, 0.905], ["Ti", 0.0713, 0.2194, 0.7533], ["Ti", 0.2025, 0.8651, 0.826], ["O", 0.3251, 0.6666, 0.9623], ["O", 0.1595, 0.8174, 0.6706]]}, "structure_after_r2scan": {"lattice_angstrom": [[9.228, 5.328, 0.0], [-9.228, 5.328, 0.0], [0.0, 0.0, 43.334]], "sites_fractional": [["Si", 0.0029, 0.5033, 0.6318], ["Si", 0.165, 0.8319, 0.633], ["Si", 0.9975, 0.0023, 0.632], ["Si", 0.1713, 0.3348, 0.6332], ["Si", 0.3319, 0.6714, 0.6336], ["Si", 0.3359, 0.1682, 0.6322], ["Si", 0.5008, 0.5034, 0.6344], ["Si", 0.6685, 0.8387, 0.6327], ["Si", 0.502, 0.0043, 0.6313], ["Si", 0.669, 0.334, 0.6323], ["Si", 0.8335, 0.6693, 0.6335], ["Si", 0.8334, 0.1688, 0.6315], ["C", 0.1671, 0.6683, 0.6174], ["C", 0.3325, 0.0003, 0.6184], ["C", 0.1683, 0.1673, 0.6185], ["C", 0.3346, 0.5042, 0.6193], ["C", 0.5006, 0.8357, 0.6187], ["C", 0.5019, 0.3365, 0.6187], ["C", 0.6665, 0.6698, 0.6188], ["C", 0.8325, 0.0024, 0.6171], ["C", 0.6682, 0.169, 0.6169], ["C", 0.8346, 0.502, 0.6186], ["C", 0.0004, 0.8359, 0.6187], ["C", 0.0031, 0.3352, 0.6188], ["Si", 0.1667, 0.6667, 0.5742], ["Si", 0.3327, 0.9998, 0.5745], ["Si", 0.167, 0.1666, 0.5745], ["Si", 0.3336, 0.501, 0.5751], ["Si", 0.5, 0.8333, 0.5746], ["Si", 0.5005, 0.3342, 0.5747], ["Si", 0.6663, 0.6671, 0.5749], ["Si", 0.8327, 0.9999, 0.574], ["Si", 0.6669, 0.167, 0.5739], ["Si", 0.8333, 0.5003, 0.5747], ["Si", 1.0, 0.8336, 0.5748], ["Si", 0.0009, 0.3337, 0.5746], ["C", 0.1667, 0.5, 0.5599], ["C", 0.3333, 0.8333, 0.5599], ["C", 0.1667, 1.0, 0.5599], ["C", 0.3333, 0.3333, 0.5599], ["C", 0.5, 0.6667, 0.5599], ["C", 0.5, 0.1667, 0.5599], ["C", 0.6667, 0.5, 0.5599], ["C", 0.8333, 0.8333, 0.5599], ["C", 0.6667, 1.0, 0.5599], ["C", 0.8333, 0.3333, 0.5599], ["C", 0.0, 0.6667, 0.5599], ["C", 0.0, 0.1667, 0.5599], ["Si", 0.1667, 0.5, 0.5162], ["Si", 0.3333, 0.8333, 0.5162], ["Si", 0.1667, 1.0, 0.5162], ["Si", 0.3333, 0.3333, 0.5162], ["Si", 0.5, 0.6667, 0.5162], ["Si", 0.5, 0.1667, 0.5162], ["Si", 0.6667, 0.5, 0.5162], ["Si", 0.8333, 0.8333, 0.5162], ["Si", 0.6667, 1.0, 0.5162], ["Si", 0.8333, 0.3333, 0.5162], ["Si", 0.0, 0.6667, 0.5162], ["Si", 0.0, 0.1667, 0.5162], ["C", 0.1667, 0.6667, 0.5016], ["C", 0.3333, 0.0, 0.5016], ["C", 0.1667, 0.1667, 0.5016], ["C", 0.3333, 0.5, 0.5016], ["C", 0.5, 0.8333, 0.5016], ["C", 0.5, 0.3333, 0.5016], ["C", 0.6667, 0.6667, 0.5016], ["C", 0.8333, 0.0, 0.5016], ["C", 0.6667, 0.1667, 0.5016], ["C", 0.8333, 0.5, 0.5016], ["C", 0.0, 0.8333, 0.5016], ["C", 0.0, 0.3333, 0.5016], ["Si", 0.1667, 0.6667, 0.4581], ["Si", 0.3333, 0.0, 0.4581], ["Si", 0.1667, 0.1667, 0.4581], ["Si", 0.3333, 0.5, 0.4581], ["Si", 0.5, 0.8333, 0.4581], ["Si", 0.5, 0.3333, 0.4581], ["Si", 0.6667, 0.6667, 0.4581], ["Si", 0.8333, 0.0, 0.4581], ["Si", 0.6667, 0.1667, 0.4581], ["Si", 0.8333, 0.5, 0.4581], ["Si", 0.0, 0.8333, 0.4581], ["Si", 0.0, 0.3333, 0.4581], ["C", 1.0, 0.5, 0.4437], ["C", 0.1667, 0.8333, 0.4437], ["C", 0.0, 0.0, 0.4437], ["C", 0.1667, 0.3333, 0.4437], ["C", 0.3333, 0.6667, 0.4437], ["C", 0.3333, 0.1667, 0.4437], ["C", 0.5, 0.5, 0.4437], ["C", 0.6667, 0.8333, 0.4437], ["C", 0.5, 1.0, 0.4437], ["C", 0.6667, 0.3333, 0.4437], ["C", 0.8333, 0.6667, 0.4437], ["C", 0.8333, 0.1667, 0.4437], ["Si", 1.0, 0.5, 0.4], ["Si", 0.1667, 0.8333, 0.4], ["Si", 0.0, 0.0, 0.4], ["Si", 0.1667, 0.3333, 0.4], ["Si", 0.3333, 0.6667, 0.4], ["Si", 0.3333, 0.1667, 0.4], ["Si", 0.5, 0.5, 0.4], ["Si", 0.6667, 0.8333, 0.4], ["Si", 0.5, 1.0, 0.4], ["Si", 0.6667, 0.3333, 0.4], ["Si", 0.8333, 0.6667, 0.4], ["Si", 0.8333, 0.1667, 0.4], ["C", 0.1667, 0.6667, 0.3854], ["C", 0.3333, 0.0, 0.3854], ["C", 0.1667, 0.1667, 0.3854], ["C", 0.3333, 0.5, 0.3854], ["C", 0.5, 0.8333, 0.3854], ["C", 0.5, 0.3333, 0.3854], ["C", 0.6667, 0.6667, 0.3854], ["C", 0.8333, 0.0, 0.3854], ["C", 0.6667, 0.1667, 0.3854], ["C", 0.8333, 0.5, 0.3854], ["C", 0.0, 0.8333, 0.3854], ["C", 0.0, 0.3333, 0.3854], ["H", 0.1667, 0.6667, 0.3607], ["H", 0.3333, 0.0, 0.3607], ["H", 0.1667, 0.1667, 0.3607], ["H", 0.3333, 0.5, 0.3607], ["H", 0.5, 0.8333, 0.3607], ["H", 0.5, 0.3333, 0.3607], ["H", 0.6667, 0.6667, 0.3607], ["H", 0.8333, 0.0, 0.3607], ["H", 0.6667, 0.1667, 0.3607], ["H", 0.8333, 0.5, 0.3607], ["H", 0.0, 0.8333, 0.3607], ["H", 0.0, 0.3333, 0.3607], ["Si", 0.9948, 0.498, 0.0002], ["Si", 0.1662, 0.8308, 0.999], ["Si", 0.0012, 0.998, 0.0001], ["Si", 0.1646, 0.3312, 0.0004], ["Si", 0.3302, 0.6631, 0.0005], ["Si", 0.3323, 0.1643, 0.9988], ["Si", 0.4985, 0.4979, 0.9993], ["Si", 0.6677, 0.8314, 0.0011], ["Si", 0.4989, 0.9978, 0.9994], ["Si", 0.667, 0.3294, 0.9994], ["Si", 0.8307, 0.664, 1.0], ["Si", 0.8332, 0.1625, 0.9992], ["C", 0.1643, 0.6639, 0.0143], ["C", 0.3328, 0.9978, 0.0138], ["C", 0.1674, 0.1662, 0.0142], ["C", 0.3325, 0.4977, 0.0141], ["C", 0.4987, 0.8313, 0.014], ["C", 0.5001, 0.3317, 0.013], ["C", 0.6643, 0.6638, 0.0144], ["C", 0.8339, 0.9984, 0.0148], ["C", 0.666, 0.1629, 0.0137], ["C", 0.8299, 0.4969, 0.0149], ["C", 0.0001, 0.8304, 0.0139], ["C", 0.9976, 0.3314, 0.0138], ["Si", 0.1659, 0.6663, 0.058], ["Si", 0.3331, 0.9995, 0.0577], ["Si", 0.167, 0.1666, 0.0578], ["Si", 0.3333, 0.4995, 0.058], ["Si", 0.4996, 0.8332, 0.0579], ["Si", 0.5001, 0.3332, 0.0574], ["Si", 0.6661, 0.6658, 0.058], ["Si", 0.8335, 1.0, 0.0581], ["Si", 0.6665, 0.1658, 0.0577], ["Si", 0.8325, 0.4993, 0.0581], ["Si", 0.0002, 0.8326, 0.0577], ["Si", 0.9992, 0.3327, 0.0578], ["C", 0.1667, 0.5, 0.0725], ["C", 0.3333, 0.8333, 0.0725], ["C", 0.1667, 1.0, 0.0725], ["C", 0.3333, 0.3333, 0.0725], ["C", 0.5, 0.6667, 0.0725], ["C", 0.5, 0.1667, 0.0725], ["C", 0.6667, 0.5, 0.0725], ["C", 0.8333, 0.8333, 0.0725], ["C", 0.6667, 1.0, 0.0725], ["C", 0.8333, 0.3333, 0.0725], ["C", 0.0, 0.6667, 0.0725], ["C", 0.0, 0.1667, 0.0725], ["Si", 0.1667, 0.5, 0.1162], ["Si", 0.3333, 0.8333, 0.1162], ["Si", 0.1667, 1.0, 0.1162], ["Si", 0.3333, 0.3333, 0.1162], ["Si", 0.5, 0.6667, 0.1162], ["Si", 0.5, 0.1667, 0.1162], ["Si", 0.6667, 0.5, 0.1162], ["Si", 0.8333, 0.8333, 0.1162], ["Si", 0.6667, 1.0, 0.1162], ["Si", 0.8333, 0.3333, 0.1162], ["Si", 0.0, 0.6667, 0.1162], ["Si", 0.0, 0.1667, 0.1162], ["C", 0.1667, 0.6667, 0.1308], ["C", 0.3333, 0.0, 0.1308], ["C", 0.1667, 0.1667, 0.1308], ["C", 0.3333, 0.5, 0.1308], ["C", 0.5, 0.8333, 0.1308], ["C", 0.5, 0.3333, 0.1308], ["C", 0.6667, 0.6667, 0.1308], ["C", 0.8333, 0.0, 0.1308], ["C", 0.6667, 0.1667, 0.1308], ["C", 0.8333, 0.5, 0.1308], ["C", 0.0, 0.8333, 0.1308], ["C", 0.0, 0.3333, 0.1308], ["Si", 0.1667, 0.6667, 0.1743], ["Si", 0.3333, 0.0, 0.1743], ["Si", 0.1667, 0.1667, 0.1743], ["Si", 0.3333, 0.5, 0.1743], ["Si", 0.5, 0.8333, 0.1743], ["Si", 0.5, 0.3333, 0.1743], ["Si", 0.6667, 0.6667, 0.1743], ["Si", 0.8333, 0.0, 0.1743], ["Si", 0.6667, 0.1667, 0.1743], ["Si", 0.8333, 0.5, 0.1743], ["Si", 0.0, 0.8333, 0.1743], ["Si", 0.0, 0.3333, 0.1743], ["C", 1.0, 0.5, 0.1887], ["C", 0.1667, 0.8333, 0.1887], ["C", 0.0, 0.0, 0.1887], ["C", 0.1667, 0.3333, 0.1887], ["C", 0.3333, 0.6667, 0.1887], ["C", 0.3333, 0.1667, 0.1887], ["C", 0.5, 0.5, 0.1887], ["C", 0.6667, 0.8333, 0.1887], ["C", 0.5, 1.0, 0.1887], ["C", 0.6667, 0.3333, 0.1887], ["C", 0.8333, 0.6667, 0.1887], ["C", 0.8333, 0.1667, 0.1887], ["Si", 1.0, 0.5, 0.2324], ["Si", 0.1667, 0.8333, 0.2324], ["Si", 0.0, 0.0, 0.2324], ["Si", 0.1667, 0.3333, 0.2324], ["Si", 0.3333, 0.6667, 0.2324], ["Si", 0.3333, 0.1667, 0.2324], ["Si", 0.5, 0.5, 0.2324], ["Si", 0.6667, 0.8333, 0.2324], ["Si", 0.5, 1.0, 0.2324], ["Si", 0.6667, 0.3333, 0.2324], ["Si", 0.8333, 0.6667, 0.2324], ["Si", 0.8333, 0.1667, 0.2324], ["C", 0.1667, 0.6667, 0.247], ["C", 0.3333, 0.0, 0.247], ["C", 0.1667, 0.1667, 0.247], ["C", 0.3333, 0.5, 0.247], ["C", 0.5, 0.8333, 0.247], ["C", 0.5, 0.3333, 0.247], ["C", 0.6667, 0.6667, 0.247], ["C", 0.8333, 0.0, 0.247], ["C", 0.6667, 0.1667, 0.247], ["C", 0.8333, 0.5, 0.247], ["C", 0.0, 0.8333, 0.247], ["C", 0.0, 0.3333, 0.247], ["H", 0.1667, 0.6667, 0.2717], ["H", 0.3333, 0.0, 0.2717], ["H", 0.1667, 0.1667, 0.2717], ["H", 0.3333, 0.5, 0.2717], ["H", 0.5, 0.8333, 0.2717], ["H", 0.5, 0.3333, 0.2717], ["H", 0.6667, 0.6667, 0.2717], ["H", 0.8333, 0.0, 0.2717], ["H", 0.6667, 0.1667, 0.2717], ["H", 0.8333, 0.5, 0.2717], ["H", 0.0, 0.8333, 0.2717], ["H", 0.0, 0.3333, 0.2717], ["O", 0.1614, 0.3372, 0.9624], ["O", 0.1789, 0.9869, 0.8997], ["Ti", 0.6494, 0.3144, 0.8158], ["Sc", 0.8856, 0.3455, 0.7018], ["O", 0.0122, 0.3865, 0.8365], ["O", 0.5828, 0.9488, 0.7842], ["Ti", 0.1182, 0.6505, 0.7629], ["Ti", 0.1953, 0.4457, 0.818], ["Sc", 0.5859, 0.973, 0.8288], ["Sc", 0.0547, 0.9169, 0.746], ["Sc", 0.1576, 0.1337, 0.8734], ["O", 0.6676, 0.4964, 0.793], ["Ti", 0.6191, 0.394, 0.748], ["O", 0.5516, 0.7254, 0.7263], ["O", 0.9574, 0.5642, 0.7837], ["O", 0.6691, 0.835, 0.9631], ["O", 0.6795, 0.3219, 0.9613], ["O", 0.7299, 0.691, 0.839], ["O", 0.1791, 0.8287, 0.9606], ["O", 0.8198, 0.6526, 0.9627], ["O", 0.7457, 0.2559, 0.7888], ["Sc", 0.6803, 0.1569, 0.9315], ["O", 0.1537, 0.237, 0.8328], ["O", 0.371, 0.866, 0.8448], ["Sc", 0.6741, 0.6668, 0.6967], ["Sc", 0.4889, 0.8564, 0.7022], ["Sc", 0.3812, 0.6011, 0.7539], ["O", 0.9019, 0.0753, 0.7753], ["O", 0.5769, 0.6963, 0.7841], ["O", 0.1589, 0.1141, 0.7767], ["O", 0.1543, 0.1271, 0.7198], ["O", 0.3516, 0.1754, 0.6709], ["O", 0.3333, 0.1556, 0.9614], ["Sc", 0.7132, 0.8816, 0.7583], ["Ti", 0.1268, 0.3189, 0.9218], ["Sc", 0.329, 0.2305, 0.8078], ["O", 0.6954, 0.2894, 0.7281], ["O", 0.3268, 0.6906, 0.6716], ["O", 0.3028, 0.7162, 0.7293], ["Ti", 0.5081, 0.1754, 0.6948], ["O", 0.7013, 0.5658, 0.7333], ["Sc", 0.5053, 0.8143, 0.9363], ["O", 0.8294, 0.1522, 0.9608], ["O", 0.674, 0.8535, 0.6717], ["O", 0.9805, 0.9496, 0.856], ["O", 0.6174, 0.4564, 0.9042], ["O", 0.5058, 0.0173, 0.6692], ["O", 0.8257, 0.6702, 0.6705], ["Ti", 0.3862, 0.7278, 0.8723], ["O", 0.0911, 0.7668, 0.7297], ["O", 0.5582, 0.7955, 0.852], ["O", 0.1027, 0.4627, 0.9066], ["Sc", 0.8056, 0.505, 0.9355], ["O", 0.0382, 0.5117, 0.7271], ["O", 0.2436, 0.6018, 0.7879], ["O", 0.4743, 0.6472, 0.9054], ["O", 0.5021, 0.5065, 0.6724], ["O", 0.781, 0.3313, 0.8993], ["Ti", 0.2888, 0.2916, 0.7011], ["O", 0.5012, 0.1499, 0.9049], ["Sc", 0.9976, 0.0156, 0.811], ["O", 0.8617, 0.8931, 0.7248], ["O", 0.9855, 0.5066, 0.9623], ["O", 0.1882, 0.327, 0.6709], ["Ti", 0.1507, 0.6728, 0.6982], ["Ti", 0.5751, 0.5828, 0.8133], ["Sc", 0.7646, 0.8734, 0.8666], ["O", 0.6844, 0.0066, 0.7252], ["O", 0.8046, 0.0336, 0.8328], ["O", 0.498, 0.3202, 0.8436], ["Ti", 0.6014, 0.2937, 0.8786], ["Ti", 0.4725, 0.4841, 0.9193], ["O", 0.8322, 0.1696, 0.6697], ["O", 0.5009, 0.9959, 0.9599], ["O", 0.8313, 0.8213, 0.905], ["O", 0.9311, 0.8334, 0.7867], ["Sc", 0.8932, 0.2218, 0.8071], ["O", 0.624, 0.1718, 0.8449], ["O", 0.2009, 0.8388, 0.7857], ["O", 0.3753, 0.4471, 0.8054], ["O", 0.2953, 0.3346, 0.9037], ["O", 0.9581, 0.209, 0.7202], ["O", 0.9818, 0.6272, 0.9059], ["O", 0.4462, 0.0299, 0.7233], ["O", 0.0488, 0.7266, 0.8457], ["Sc", 0.8793, 0.65, 0.813], ["O", 0.6725, 0.9778, 0.9104], ["O", 0.0829, 0.3372, 0.7825], ["O", 0.0118, 0.5074, 0.6701], ["O", 0.0005, 0.9981, 0.963], ["Sc", 0.9579, 0.4734, 0.8721], ["O", 0.2704, 0.5674, 0.8528], ["Ti", 0.8567, 0.03, 0.6967], ["Sc", 0.1527, 0.6453, 0.9353], ["Sc", 0.9991, 0.8115, 0.8877], ["O", 0.9768, 0.0122, 0.6693], ["O", 0.3305, 0.7954, 0.9079], ["Sc", 0.3191, 0.0091, 0.9332], ["O", 0.6704, 0.316, 0.6704], ["O", 0.4639, 0.3035, 0.7209], ["O", 0.2715, 0.3952, 0.7352], ["O", 0.4917, 0.4971, 0.9607], ["O", 0.4991, 0.231, 0.7822], ["O", 0.2348, 0.0429, 0.8326], ["O", 0.7912, 0.4546, 0.843], ["Sc", 0.8496, 0.9755, 0.9353], ["Sc", 0.5966, 0.1003, 0.7565], ["O", 0.007, 0.147, 0.904], ["Ti", 0.0838, 0.2195, 0.7518], ["Ti", 0.2171, 0.8666, 0.8262], ["O", 0.3269, 0.666, 0.9624], ["O", 0.1608, 0.8129, 0.6706]]}, "definitions": "The barrier for holes is the channel's valence edge less the insulator's, and that for electrons is the insulator's conduction edge less the channel's. By our own rule, the glass's valence edge passes over one filled level for every 20 anions, which in oxides usually puts it 0.2 to 0.7 eV under the highest, and with nitrogen can put it further. Its conduction edge passes over up to as many empty levels that are spread over fewer than ten atoms.", "run_times": ["r²SCAN and HSE06 on the channel's crystal (8 atoms): 8 s on 16 vCPUs (Intel Xeon).", "melt, quench and vibrations of the glass with PET-MAD, 6 runs (108 atoms): 1,281 to 2,616 s each on 4 vCPUs (AMD EPYC, Intel Xeon).", "r²SCAN relaxation of the glass in the DFT code, 6 runs (108 atoms): 129 to 663 s each on 16 vCPUs (AMD EPYC, Intel Xeon).", "levels of the glass in the DFT code, once with HSE06 and twice with dielectric-dependent PBE0, 6 runs (108 atoms): 391 to 522 s each on 16 vCPUs (AMD EPYC, Intel Xeon).", "melt and quench of the insulator on the channel with PET-MAD, 10 runs (280 atoms): 583 to 1,623 s each on 16 vCPUs (AMD EPYC, Intel Xeon).", "r²SCAN relaxation of the stack in the DFT code, 10 runs (376 atoms): 268 to 751 s each on 16 vCPUs (AMD EPYC, Intel Xeon)."]}